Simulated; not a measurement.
{"formula": "RhIr2Te6", "space_group": "C2/m", "property": "Bader charges", "method": {"name": "r²SCAN, with Bader's analysis of the density", "program": "our DFT code", "known_error": "In our tests on over 100 crystals, our DFT code's and VASP's mean charges of an element differed by 0.01 e in the median, and by about 0.3 e at most, in perchlorates, where our DFT code's match a calculation with all the electrons."}, "notes": ["Sites are numbered by element in the order of the structure's list, and are given only where an element's atoms differ by 0.05 e or more.", "A Bader charge is not an oxidation state: in a salt it's usually smaller, and in an alloy it also counts how the atoms share the space.", "Our own script averages the atoms' charges, and gives any maximum of the density on a bond between two like atoms of a non-metal or metalloid to those atoms.", "Electrons between the atoms, as in an electride, count as an atom's unless the density has a maximum there.", "The values leave out spin–orbit coupling."], "structure": {"cell": {"a": 20.03, "b": 4.027, "c": 5.412, "beta": 90.28}, "sites": [["Rh", "2a", 0, 0, 0], ["Ir", "4i", 0.3407, 0, 0.5064], ["Te", "4i", 0.1205, 0, 0.2114], ["Te", "4i", 0.2184, 0, 0.7371], ["Te", "4i", 0.4561, 0, 0.2814]], "relaxed_in": "r²SCAN", "starting_structure": "a calculated one, made by putting other elements into a structure from the Materials Project or the Crystallography Open Database and relaxing it with the learned potential PET-OMat"}, "values": {"mean_charges_e": {"Rh": -0.19, "Ir": -0.4, "Te": 0.17}, "charges_of_unlike_sites_e": {"Te1": 0.1, "Te2": 0.2, "Te3": 0.19}, "mean_basin_volumes_Å3": {"Rh": 18.1, "Ir": 20.7, "Te": 26.5}}, "ground_state": {"method": "r²SCAN", "program": "our DFT code", "energy_above_hull_meV_per_atom": 2, "magnetic_order": "none"}, "run_times": {"this_property": ["Our DFT code, r²SCAN single point with Bader charges (9 atoms, 400 k-points): 13 s on 16 vCPUs (AMD EPYC)."]}}